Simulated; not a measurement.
{"formula": "La6RuPdPt2", "space_group": "R3", "property": "plasma frequency and Fermi velocity", "method": {"name": "r²SCAN", "program": "The DFT code and BoltzTraP2 26.3.1", "known_error": "In our tests on 28 metals, its plasma frequencies missed the measured ones by 13% in the median and were mostly too high, most of all in the magnets Fe and FeSn, at 1.7 and 2.6 times the measured."}, "notes": ["BoltzTraP2 interpolated the bands from 980 irreducible k-points. The sums over the Fermi surface are at 300 K, without spin–orbit coupling. The plasma frequency is Drude's, unscreened. All electrons are taken to have one mean free path λ, which isn't calculated. Correlations that make electrons heavier are left out."], "values": {"plasma_frequency_eV": 2.08, "rms_fermi_velocity_1e5_m_per_s": 2.49, "resistivity_times_mean_free_path_1e-16_ohm_m2": 31.9, "lowest_plasma_frequency_eV": 2.01, "highest_plasma_frequency_eV": 2.22, "resistivity_times_mean_free_path_along_best_axis_1e-16_ohm_m2": 26.9, "resistivity_times_mean_free_path_along_worst_axis_1e-16_ohm_m2": 35.1}, "structure": {"cell": {"a": 7.252, "c": 20.222}, "sites": [["La", "9b", 0.0008, 0.667, 0], ["La", "9b", 0.0062, 0.3557, 0.506], ["Ru", "3a", 0, 0, 0.9238], ["Pd", "3a", 0, 0, 0.4282], ["Pt", "3a", 0, 0, 0.0833], ["Pt", "3a", 0, 0, 0.5802]], "relaxed_in": "r²SCAN", "starting_structure": "a calculated one from the Alexandria database"}, "ground_state": {"method": "r²SCAN", "program": "dft", "energy_above_hull_meV_per_atom": 66, "magnetic_order": "none"}, "notes_on_the_results": {"notes": ["The plasma frequency is 2.01 eV in the ab plane and 2.22 along c, with a root mean square of 2.08. On their own k-mesh, these sums have 0.82 states per eV and atom at the Fermi level.", "The resistivity times λ is 35.1 × 10⁻¹⁶ Ω m² in the ab plane and 26.9 along c, with a harmonic mean of 31.9."]}, "run_times": {"this_property": ["r²SCAN single point with band energies, 7 runs (10 atoms, 196 k-points): from 18 s (bands at 56 k-points) to 99 s (bands at 980 k-points) on 16 vCPUs (AMD EPYC), summing to 6.5 min.", "BoltzTraP2, band interpolation and Boltzmann transport, 4 runs (10 atoms, 7 bands): from 3 s (56 irreducible k-points) to 8 s (980 irreducible k-points) on 4 vCPUs (AMD EPYC), summing to 18 s.", "Together these used 1.7 vCPU-hours."]}}